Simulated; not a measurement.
{"formula": "GdPdP", "space_group": "P6_3/mmc", "property": "phonon spectrum", "method": {"name": "harmonic phonons by finite displacements in r²SCAN", "program": "The DFT code for the forces and phonopy 4.13 for the interpolation, with our own scripts for the force constants and sums", "known_error": "In our tests on crystals that r²SCAN makes magnetic metals, the highest optical frequency at Γ, without any longitudinal shift, was typically 4% from the measured one and at worst 19% (12 crystals), but it gave a stable ferromagnet (hcp Co) a large imaginary mode in two programs."}, "notes": ["The force constants are from frozen waves at 8 distinct wavevectors, on a superlattice that is at least 15 Å across.", "The electrons are smeared by 0.15 eV, which weakens any anomaly that comes from the Fermi surface.", "The sums over the modes are given whether or not the crystal survives to each temperature, and leave out anharmonicity, thermal expansion, the electrons' part and the spins' part.", "The k-points can move a metal's low modes far: in our tests a denser mesh raised one by half in one metal, and made a large imaginary one real in another.", "An instability that the Fermi surface causes between the calculated wavevectors could be missed, as could a weak one to a uniform strain.", "The Debye temperature is that of a Debye spectrum with the same mean frequency, and can lie far from the usual one, which rests on the sound waves.", "The dispersion's lines are in the reciprocal axes of the conventional cell, and run from Γ up to the wave that doubles the primitive cell. A point with * is interpolated, which is least sure for the lowest branches, and can make a real mode imaginary.", "The remaining notes are on the crystal's structure and ground state.", "r²SCAN can choose the wrong magnetic order in a metal."], "caution": "The crystal's structure or ground state is in some doubt; see the notes after the results.", "structure": {"cell": {"a": 4.168, "c": 7.653}, "sites": [["Gd", "2a", 0, 0, 0], ["Pd", "2c", "1/3", "2/3", 0.25], ["P", "2d", "1/3", "2/3", 0.75]], "relaxed_in": "r²SCAN", "starting_structure": "a calculated one from the Materials Project"}, "values": {"has_imaginary_modes": false, "highest_frequency_cm-1": 353, "optical_frequencies_at_gamma_cm-1": [72, 81, 81, 85, 92, 92, 114, 114, 140, 142, 184, 296, 296, 307, 307], "frequencies_at_zone_boundary_cm-1": {"A": [48, 48, 48, 48, 74, 74, 102, 102, 108, 108, 108, 108, 185, 185, 303, 303, 303, 303], "M": [60, 78, 87, 87, 93, 94, 101, 111, 116, 118, 134, 147, 150, 151, 333, 335, 335, 338], "L": [79, 79, 82, 82, 94, 94, 101, 101, 123, 123, 146, 146, 150, 150, 334, 334, 336, 336]}, "dispersion_cm-1": {"(ζ, 0, 0)": {"ζ = 0": [0, 0, 0, 72, 81, 81, 85, 92, 92, 115, 115, 140, 142, 184, 296, 296, 307, 307], "ζ = 1/8*": [27, 29, 55, 74, 81, 82, 91, 95, 99, 113, 122, 140, 140, 182, 302, 303, 311, 312], "ζ = 1/4": [50, 53, 68, 84, 89, 93, 97, 108, 109, 114, 133, 136, 140, 174, 317, 317, 322, 322], "ζ = 3/8*": [60, 71, 76, 87, 89, 102, 104, 111, 115, 119, 127, 146, 148, 159, 329, 330, 332, 333], "ζ = 1/2": [60, 78, 87, 87, 93, 94, 101, 111, 116, 118, 134, 147, 150, 151, 333, 335, 335, 338]}, "(ζ, ζ, 0)": {"ζ = 0": [0, 0, 0, 72, 81, 81, 85, 92, 92, 115, 115, 140, 142, 184, 296, 296, 307, 307], "ζ = 1/6*": [57, 64, 68, 82, 94, 104, 106, 109, 111, 115, 131, 137, 140, 171, 317, 318, 328, 331], "ζ = 1/4": [68, 73, 84, 86, 104, 111, 114, 114, 115, 117, 132, 147, 148, 156, 322, 323, 343, 347], "ζ = 1/3*": [73, 73, 88, 98, 98, 109, 115, 115, 118, 120, 144, 144, 152, 152, 322, 322, 349, 353], "ζ = 1/2": [60, 78, 87, 87, 93, 94, 101, 111, 116, 118, 134, 147, 150, 151, 333, 335, 335, 338]}, "(0, 0, ζ)": {"ζ = 0": [0, 0, 0, 72, 81, 81, 85, 92, 92, 115, 115, 140, 142, 184, 296, 296, 307, 307], "ζ = 1/8*": [13, 13, 23, 75, 77, 77, 85, 95, 95, 114, 114, 136, 147, 186, 296, 296, 307, 307], "ζ = 1/4*": [25, 25, 44, 69, 69, 83, 84, 100, 100, 113, 113, 125, 159, 191, 298, 298, 306, 306], "ζ = 3/8*": [37, 37, 59, 59, 62, 82, 92, 104, 104, 111, 111, 113, 174, 191, 300, 300, 304, 304], "ζ = 1/2": [48, 48, 48, 48, 74, 74, 102, 102, 108, 108, 108, 108, 185, 185, 303, 303, 303, 303]}}, "density_of_states": {"bin_width_cm-1": 20, "percent_of_modes": [0, 1, 3, 13, 13, 25, 8, 13, 3, 1, 0, 0, 0, 0, 0, 6, 13, 4]}, "mean_frequency_cm-1": 157, "mean_frequency_by_element_cm-1": {"Gd": 96, "Pd": 123, "P": 252}, "debye_temperature_of_the_mean_frequency_K": 301, "widest_gap_cm-1": 104, "branch_groups": [{"branches": 14, "range_cm-1": [0, 192], "kinetic_energy_percent": {"Gd": 43, "Pd": 40, "P": 17}}, {"branches": 4, "range_cm-1": [296, 353], "kinetic_energy_percent": {"P": 90}}], "zero_point_energy_meV_per_atom": 29.2, "vibrational_free_energy_meV_per_atom": {"50 K": 28, "100 K": 24, "200 K": 2, "298 K": -31, "600 K": -175, "1000 K": -426}, "vibrational_entropy_J_per_K_mol_atoms": {"50 K": 4.7, "100 K": 13.9, "200 K": 27.6, "298 K": 36.7, "600 K": 53.6, "1000 K": 66.2}, "isochoric_heat_capacity_J_per_K_mol_atoms": {"50 K": 9.5, "100 K": 16.9, "200 K": 21.9, "298 K": 23.5, "600 K": 24.6, "1000 K": 24.8}, "isochoric_specific_heat_at_298_K_J_per_g_K": 0.239, "mean_on_site_force_constant_N_per_m": {"Gd": 92, "Pd": 117, "P": 132}, "rms_displacement_along_one_axis_at_298_K_Å": {"Gd": 0.083, "Pd": 0.086, "P": 0.091}, "rms_displacement_along_one_axis_at_0_K_Å": {"Gd": 0.035, "Pd": 0.039, "P": 0.052}, "rms_displacement_by_axis_at_298_K_Å": {"Gd": {"c": 0.077, "perpendicular to c": 0.085}, "Pd": {"c": 0.099, "perpendicular to c": 0.079}, "P": {"c": 0.116, "perpendicular to c": 0.075}}}, "ground_state": {"method": "r²SCAN", "program": "dft", "energy_above_hull_meV_per_atom": 0, "magnetic_order": "ferromagnetic"}, "notes_on_the_results": {"notes": ["The zone's boundary is listed only where a wave doubles the cell. The softest mode there has 57% of its kinetic energy on Gd and 34% on Pd, and moves the atoms mostly perpendicular to c.", "The forces are those of its calculated ferromagnetic order at 0 K.", "The remaining notes are on the crystal's structure and ground state.", "Learned potentials relaxed some other structures of this formula and put them higher, and DFT didn't calculate them, so one may still be lower."]}, "run_times": {"this_property": ["r²SCAN single point (6 atoms, 1,152 k-points, spin-polarised): 22 s on 4 vCPUs (Intel Xeon).", "r²SCAN single point, 27 runs (spin-polarised): from 34 s (6 atoms, 1,152 k-points) to 9.0 min (24 atoms, 288 k-points) on 16 vCPUs, summing to 1.8 h.", "phonopy, phonon spectrum and thermal properties from given force constants (6 atoms): 1 s on 4 vCPUs (AMD EPYC).", "phonopy, phonon density of states from given force constants (6 atoms): 1 s on 4 vCPUs (AMD EPYC).", "phonopy, phonon dispersion from given force constants (6 atoms): 1 s on 4 vCPUs (AMD EPYC).", "Together these used 29 vCPU-hours."]}}